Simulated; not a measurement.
{"formula": "K3Na3CaI8", "space_group": "R-3m", "property": "orbital make-up of the electronic states", "method": {"name": "r²SCAN+rVV10, with Löwdin's projections of the states", "program": "our DFT code", "known_error": "In our tests on 61 crystals, our DFT code and VASP agreed within 0.05 eV on a centre and 1 point on a share nine times in ten, but another choice of orbitals often changes a share by 10 to 60% of itself, and typically moves a centre by 0.1 eV, or by 0.3 for an early metal's d and 0.7 for a metal's p."}, "notes": ["Our DFT code projects the states on free atoms' orbitals, made orthogonal by Löwdin's method, and our own script averages over energy, so counts and shares are approximate.", "A shell's centre is the mean energy of the middle 80% of its filled states, over all its element's atoms, and its marks are the means around their 10% and 90% points. Its count includes its share of the bonds, so a formally empty shell has one too.", "Energies are from the valence-band top, and states are counted down to −17 eV. A shell may have gaps between its marks, so its centre is a mean and needn't be a level. Weight in a distant band can pull a mark far out, and the centre too.", "The shares of the highest filled and the lowest empty state are means over any states that are degenerate with them. Those within 0.3 eV can differ, since a flatter band nearby can outweigh that state.", "The empty d shell of Ca is projected on for the shares, and not for the counts.", "The d shell of Ca is wide enough to take in part of the neighbours' states, so its weight in the filled states can be too high.", "These states are calculated without spin–orbit coupling, which would split I 5p.", "The remaining notes are on the crystal's structure and ground state.", "The gap of a halide in r²SCAN+rVV10 is typically 25 to 35% too narrow, by our tests.", "With spin–orbit coupling a gap in r²SCAN+rVV10 is usually too narrow, so it needn't be nearer the real one than the gap without."], "caution": "Some of these results are doubtful; see the notes after them.", "structure": {"cell": {"a": 9.251, "c": 23.962}, "sites": [["K", "9d", 0.5, 0, 0.5], ["Na", "9e", 0.5, 0, 0], ["Ca", "3a", 0, 0, 0], ["I", "6c", 0, 0, 0.2584], ["I", "18h", 0.1635, 0.8365, 0.0735]], "relaxed_in": "r²SCAN+rVV10", "starting_structure": "a calculated one from the Alexandria database"}, "values": {"filled_shells": {"K 3p": {"electrons_per_atom": 6.0, "centre_eV": -12.46, "lower_mark_eV": -12.5, "upper_mark_eV": -12.3}, "I 5p": {"electrons_per_atom": 5.7, "centre_eV": -0.86, "lower_mark_eV": -1.7, "upper_mark_eV": -0.3}}, "shares_within_0.3_eV_of_the_valence_band_top_percent": {"I 5p": 99, "the rest": 1}, "shares_within_0.3_eV_of_the_conduction_band_bottom_percent": {"Ca 3d": 13, "I 5p": 3, "the rest": 84}, "shares_of_the_highest_filled_state_percent": {"I 5p": 99, "the rest": 1}, "shares_of_the_lowest_empty_state_percent": {"Ca 3d": 5, "I 5p": 1, "the rest": 95}}, "ground_state": {"method": "r²SCAN+rVV10", "program": "our DFT code", "energy_above_hull_meV_per_atom": 13, "magnetic_order": "none"}, "notes_on_the_results": {"notes": ["The highest energy at which K 3p holds most of the states is −12.36 eV, and the next band begins 1.05 eV above that.", "The rest of the states lies in shells that aren't named, such as most elements' outer s, or in no orbital, as between the atoms. At the conduction-band bottom it is so large that the named shells are a poor description. Most metals' empty p shells aren't projected on, so their neighbours' counts and shares take in part of that weight."]}, "run_times": {"this_property": ["Our DFT code, r²SCAN+rVV10 single point with density of states, 2 runs (15 atoms, 4×4×4 k-mesh, 8×8×8 k-mesh for the density of states): 20 to 44 s each on 16 vCPUs.", "Of these, the runs added for the analysis of the shells (methods run: r²SCAN+rVV10) used 5.3 vCPU-minutes.", "Of these, the runs added for the analysis of the band edges (methods run: r²SCAN+rVV10) used 12 vCPU-minutes.", "A calculation may also rest on runs that weren't added for it."]}}